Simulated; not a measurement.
{"formula": "K2SnI4", "space_group": "Cmmm", "property": "effective masses", "method": {"name": "r²SCAN+rVV10 without spin–orbit coupling or phonons, as the bare bands' conductivity masses, averaged over each edge's carriers at 300 K", "program": "The DFT code and BoltzTraP2 26.3.1", "known_error": "In our tests against HSE06 with spin–orbit coupling, r²SCAN's mean masses were 8% off for the electrons of 12 semiconductors and 13% off for the holes of nine, which were mostly too light."}, "notes": ["A carrier's mass is the harmonic mean over directions.", "The distance to the next band is the least at one k-point, among the states within 0.1 eV of the edge.", "Spin–orbit coupling on its heavy atoms can change the masses markedly.", "Coordinates of k are in the reciprocal axes of the conventional cell.", "The remaining notes are on the crystal's structure and ground state.", "The gap of a halide in r²SCAN+rVV10 is typically 25 to 35% too narrow, by our tests.", "With spin–orbit coupling a gap in r²SCAN+rVV10 is usually too narrow, so it needn't be nearer the real one than the gap without."], "structure": {"cell": {"a": 10.074, "b": 13.812, "c": 4.685}, "sites": [["K", "4e", 0.25, 0.25, 0], ["Sn", "2c", 0.5, 0, 0.5], ["I", "4g", 0.2803, 0, 0], ["I", "4j", 0, 0.2684, 0.5]], "relaxed_in": "r²SCAN+rVV10", "starting_structure": "a calculated one from the Alexandria database"}, "values": {"electron_mass_mₑ": 0.67, "electron_masses_by_direction_mₑ": {"along c": 0.26, "along a": 2.5, "along b": 3.7}, "electron_density_of_states_mass_mₑ": 1.9, "effective_density_of_conduction_states_at_300_K_per_cm3": 6.5e+19, "conduction_bottom_at": "zone-boundary point k = (0.5, 0.5, 0)", "distance_to_the_next_conduction_band_eV": 0.68, "hole_mass_mₑ": 2.3, "hole_masses_by_direction_mₑ": {"along c": 1.0, "along b": 4.6, "along a": 7.0}, "hole_density_of_states_mass_mₑ": 9.5, "effective_density_of_valence_states_at_300_K_per_cm3": 7.3e+20, "valence_top_at": "near k = (0, 0, 0.34)", "distance_to_the_next_valence_band_eV": 0.91}, "ground_state": {"method": "r²SCAN+rVV10", "program": "dft", "energy_above_hull_meV_per_atom": 23, "magnetic_order": "none"}, "run_times": {"this_property": ["r²SCAN+rVV10 single point with band energies, 2 runs (7 atoms, 32 k-points): 13 s (bands at 1 k-point) and 18 s (bands at 36 k-points) on 4 vCPUs (Intel Xeon).", "r²SCAN+rVV10 single point with band energies, 5 runs (7 atoms, 32 k-points): from 6 s (bands at 261 k-points) to 19 s (bands at 320 k-points) on 16 vCPUs, summing to 58 s.", "BoltzTraP2, band interpolation and Boltzmann transport (7 atoms, 2 bands, 586 irreducible k-points): 13 s on 4 vCPUs (AMD EPYC).", "Together these used 18 vCPU-minutes."]}}